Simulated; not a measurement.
{"formula": "Ca3AsBr3", "space_group": "Pm-3m", "property": "infrared spectrum", "method": {"name": "r²SCAN+rVV10, from the harmonic vibrations at Γ and the Born charges, with the response to a field in r²SCAN", "program": "dft", "known_error": "In our tests of r²SCAN on 200 measured infrared and Raman lines of 41 crystals, half of the frequencies were within 1.6% and nine in ten within 7%, soft ones worst, but no intensity was compared with a measurement."}, "notes": ["Only a few kinds of bond are examined in naming a mode's motion, so it may also stretch others.", "The lines are at their harmonic, transverse frequencies. Stability away from Γ wasn't calculated. Intensities are areas, averaged over directions and for a mole of the formula as it's written. A relative one has the largest as 100, and is null where symmetry forbids the line. Only the main shares of the kinetic energy are given.", "The remaining notes are on the crystal's structure and ground state.", "The gap in r²SCAN+rVV10 is typically 20 to 30% too narrow, by our tests."], "structure": {"cell": {"a": 5.889}, "sites": [["Ca", "3c", 0, 0.5, 0.5], ["As", "1b", 0.5, 0.5, 0.5], ["Br", "3d", 0.5, 0, 0]], "relaxed_in": "r²SCAN+rVV10", "starting_structure": "a calculated one from the Materials Project"}, "values": {"infrared_active_lines": 4, "strongest_line_cm-1": 178, "its_intensity_km_per_mol": 1341, "total_intensity_km_per_mol": 1806, "highest_polar_longitudinal_frequency_cm-1": 259, "lines": [{"frequency_cm-1": 43, "symmetry": "T1u", "relative_intensity": 1, "raman_active": false, "kinetic_energy": "Br 85%"}, {"frequency_cm-1": 70, "symmetry": "T2u", "relative_intensity": null, "raman_active": false, "kinetic_energy": "Br 67%, Ca 33%"}, {"frequency_cm-1": 115, "symmetry": "T1u", "relative_intensity": 0, "raman_active": false, "kinetic_energy": "As 41%, Br 30%, Ca 29%"}, {"frequency_cm-1": 177, "symmetry": "T2u", "relative_intensity": null, "raman_active": false, "kinetic_energy": "Ca 67%, Br 33%", "motion": "stretches Ca–Br"}, {"frequency_cm-1": 178, "symmetry": "T1u", "relative_intensity": 100, "raman_active": false, "kinetic_energy": "Ca 68%, Br 27%", "motion": "stretches Ca–Br"}, {"frequency_cm-1": 204, "symmetry": "T1u", "relative_intensity": 33, "raman_active": false, "kinetic_energy": "Ca 68%, As 30%", "motion": "stretches Ca–As"}]}, "ground_state": {"method": "r²SCAN+rVV10", "program": "dft", "energy_above_hull_meV_per_atom": 0, "magnetic_order": "none"}, "notes_on_the_results": {"notes": ["By symmetry, the optical modes are 4T1u, seen in infrared spectra alone; and 2T2u, seen in neither.", "The Born charges, as means over directions and each element's atoms, are 2.34 for Ca, −2.89 for As and −1.38 for Br. A line's dipole needn't follow from the mean Born charges, since their principal values run from −1.82 to −0.48 for Br. A flat surface's strongest phonon polariton, at which the permittivity is −1, lies at 248 cm⁻¹."]}, "run_times": {"this_property": ["r²SCAN+rVV10 finite-difference Γ-point phonons with their ground state (7 atoms, 5×5×5 k-mesh): 23 s on 16 vCPUs (AMD EPYC).", "r²SCAN DFPT permittivity and Born charges with their ground state (7 atoms, 5×5×5 k-mesh, further k-points of its own for the field's response): 27 s on 4 vCPUs (AMD EPYC).", "Together these used 7.9 vCPU-minutes."]}}